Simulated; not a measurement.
{"subject": "Diffusion of one Bi adatom on Au(100)", "series": ["Adatoms on Au(100), in which the adatom changes", "Bi adatoms on metals' fcc (100) faces, in which the substrate's metal changes"], "substrate": "The cell has Au₈₀ and one adatom, in 11.60 × 11.60 Å at 90°, and is 23.7 Å high. It was cut from the fcc crystal (a = 4.101 Å in r²SCAN+rVV10), with close-packed rows along x, and its lowest 32 atoms are held. The clean slab was relaxed in each semilocal method, also from one random shake, which found nothing lower by over 0.02 eV. No other reconstruction was tried, whatever the real face does.", "method": {"r²SCAN+rVV10": "Plane-wave PAW in the DFT code, with a cutoff of 450 eV (the middle of a smooth one), 3 × 3 k-points centred on Γ, Gaussian smearing of 0.15 eV extrapolated to zero, and a dipole correction. Sites and saddles were run without spin, unless a test of each found a lower magnetic state. Each site and saddle is converged to 0.03 eV/Å on DFT's own forces, and each saddle's DFT curvature along its path is negative or nearly zero, unless a doubt says otherwise. Forces had an SCF tolerance of 1e-6 eV an atom, which is looser than the default. Each energy had the default, and the program's search for lower electronic states.", "PBEsol": "Converged in the same way at its own lattice constant (-0.4%), with a cutoff of 420 eV. Its points began at r²SCAN+rVV10's, and it had no search of its own for other sites or paths.", "RPBE": "Converged in the same way at its own lattice constant (+2.4%), with a cutoff of 420 eV. Its points began at r²SCAN+rVV10's, and it had no search of its own for other sites or paths.", "search": "The learned potential PET-MAD-S v1.6.0, corrected to this case's 7 r²SCAN+rVV10 points, proposed the structures. From 5 unlike places it found 1 site and traced 1 path between sites. Exchange with the surface's atoms isn't covered. Every energy here is DFT's, but which sites a saddle joins, and the stability of each point in other directions, rest on that corrected potential.", "left_out": "The energies have no zero-point or thermal part, and no spin–orbit coupling. The cell is neutral, and the surface has no defects but those named."}, "known_errors": ["Against 87 measured barriers on flat faces, mostly of metals, r²SCAN+rVV10's median error is 26% (0.08 eV), more often too high than too low, which misses our mark of 20%. Between cases that share an adatom or a substrate and differ by over 0.1 eV, it has the right order in 169 of 186 pairs, with a mean error of 47% of the mean difference. The measurements have errors too, and those of different laboratories sometimes differ severalfold. On the 67 that all three have, the median errors are 25% in r²SCAN+rVV10, 26% in PBEsol and 19% in RPBE.", "Against 26 measured adsorption energies of metal atoms, nearly all on metals, r²SCAN+rVV10's median error is 26% (0.53 eV; always guessing the measured median gives 15%), and it binds too strongly in 21. That misses our mark of 10%.", "A harder search from other starts, begun on another potential, was made for 24 random cases of this sort. It changed none of 31 barriers by over 0.03 eV, and 2 more had a value in only one of the searches. Rearranged structures are only met by chance, and it met one over 0.1 eV below the usual search's lowest in 1 of those cases. In one its lowest site was 1.6 eV (20%) higher.", "In 15 random cases on flat metals, two more layers with a finer k-mesh and more vacuum changed barriers by a mean of 0.01 eV (2% of their mean size) and at most 0.03 eV, and adsorption energies by a mean of 0.04 eV (1% or less of their mean size) and at most 0.14 eV. In 1 case the larger cell gave no barrier. In one more the two cells' lowest sites were unlike structures, 2.8 eV apart.", "In 11 random cases on flat metals, a wider cell changed barriers by a mean of 0.01 eV (3% of their mean size) and at most 0.07 eV, and adsorption energies by a mean of 0.04 eV (1% of their mean size) and at most 0.11 eV. In one more the two cells' lowest sites were unlike structures, 1.1 eV apart."], "meanings": "An adsorption energy is from the clean slab and the free atom, and is negative where the atom binds. A barrier for hopping is the highest saddle on the lowest route that was found from the adatom's lowest site to a copy of it, less that site's energy. A structure counts as rearranged, and not as a site, if an atom of the slab has left its place, or if the adatom lies over 2 Å below where it would touch the slab from above (by covalent radii).", "energies_eV": {"barrier for hopping, in the easiest direction": {"r²SCAN+rVV10": 0.839, "PBEsol": 0.863, "RPBE": 0.756}, "adsorption energy": {"r²SCAN+rVV10": -3.466, "PBEsol": -3.848, "RPBE": -2.793}}, "agreement_between_methods": ["The barrier for hopping spans 0.107 eV among these 3 methods, or 13% of their mean size.", "The adsorption energy spans 1.055 eV among these 3 methods, or 31% of their mean size.", "They agree on the sign of each energy that more than one of them gives."], "rates_per_second": {"about": "At 25, 100, 250 and 400 °C, for crossing one copy of that saddle from the site that its barrier counts from, by transition-state theory with no tunnelling or recrossing. Every method takes r²SCAN+rVV10's prefactors, which treat the adatom alone, on a held slab, as a quantum harmonic oscillator. The prefactors haven't been checked against measurements, and an error of 0.1 eV in a barrier changes a rate 49-fold at 25 °C and 5.6-fold at 400 °C.", "hopping, in the easiest direction": {"prefactor": "1.6e12, 1.6e12, 1.6e12, 1.6e12 (from vibrations of 2.2, 2.2 and 3.1 THz at the site, and 2.7 and 3.5 THz across the saddle)", "r²SCAN+rVV10": "1.1e-2, 7.6e0, 1.4e4, 8.5e5", "PBEsol": "4.2e-3, 3.6e0, 7.9e3, 5.7e5", "RPBE": "2.7e-1, 1.0e2, 8.5e4, 3.6e6", "fastest_over_slowest": "64, 28, 11, 6.3"}}, "routes_in_r²SCAN+rVV10": {"barrier for hopping, in the easiest direction": "Routes of this height span the whole plane. On the corrected potential one of them has 1 move, of 2.9 Å, and advances by (2.9, 0.0) Å."}, "sites_and_saddles_in_r²SCAN+rVV10": {"lowest site": {"place": "a fourfold hollow", "nearest_neighbours_A": "4 Au at 2.78", "height_over_the_clean_slab's_outermost_atom_A": 1.79, "most_displaced_atom_of_the_slab": "Au, by 0.15 Å", "adatom's_Bader_charge_e": 0.58, "adatom's_Hirshfeld_moment_muB": 0.0, "change_in_the_work_function_eV": -0.31, "atoms_around_the_adatom_A": "Bi 0.00 0.00 0.00; Au -1.54 1.54 -1.73; Au 1.54 1.55 -1.73; Au 1.54 -1.54 -1.73; Au -1.54 -1.54 -1.73; Au 0.00 0.00 -3.81"}, "saddle of the hop": {"energy_over_the_lowest_site_eV": 0.839, "place": "a bridge", "nearest_neighbours_A": "2 Au at 2.63", "height_over_the_clean_slab's_outermost_atom_A": 2.02, "most_displaced_atom_of_the_slab": "Au, by 0.25 Å", "adatom's_Bader_charge_e": 0.54, "adatom's_Hirshfeld_moment_muB": 0.0, "change_in_the_work_function_eV": -0.34, "adatom's_rough_share_of_the_motion_along_the_path": 0.9, "atoms_around_the_adatom_A": "Bi 0.00 0.00 0.00; Au 0.00 -1.70 -2.01; Au 0.00 1.70 -2.01; Au -2.90 1.45 -1.97; Au 2.90 1.45 -1.98; Au -2.90 -1.44 -1.98; Au 2.90 -1.44 -1.98"}}, "clean_surface": {"work_function_eV": {"r²SCAN+rVV10": 5.12, "PBEsol": 5.16, "RPBE": 4.89}, "top_layer's_d_band_centre_from_the_Fermi_level_eV": {"r²SCAN+rVV10": {"Au": -3.55}}}, "free_atom": {"moment_muB": {"r²SCAN+rVV10": 3.0, "PBEsol": 3.0, "RPBE": 3.0}}, "run_times": ["r²SCAN+rVV10 relaxation of a bulk metal in the DFT code (1 atoms): 8 s on 8 vCPUs (AMD EPYC).", "r²SCAN+rVV10 relaxation of a clean slab (80 atoms): 464 s on 16 vCPUs (AMD EPYC).", "search for sites and paths on the learned potential PET-MAD-S v1.6.0 (81 atoms): 96 s on 8 vCPUs (Intel Xeon).", "r²SCAN+rVV10 single points that steer the search in the DFT code (81 atoms): 19 s on one H100.", "search for sites and paths on the learned potential PET-MAD-S v1.6.0, corrected to the DFT points so far, 2 runs (81 atoms): 213 to 262 s each on 8 vCPUs (AMD EPYC).", "r²SCAN+rVV10 points that settle a minimum, and its search for lower states, in the DFT code (81 atoms): 60 s on one H100.", "r²SCAN+rVV10 points that settle a saddle, and its search for lower states, in the DFT code (81 atoms): 47 s on one H100.", "r²SCAN+rVV10 single point of a clean slab, with the search for lower states, in the DFT code (80 atoms): 709 s on 16 vCPUs (Intel Xeon).", "r²SCAN+rVV10 states of a free atom in the DFT code (1 atoms): 44 s on 8 vCPUs (AMD EPYC).", "r²SCAN+rVV10 single points for the adatom's vibrations in the DFT code, 2 runs (81 atoms): 26 s each on one H100.", "PBEsol relaxation of a bulk metal in the DFT code (1 atoms): 7 s on 8 vCPUs (AMD EPYC).", "PBEsol relaxation of a clean slab, 2 runs (80 atoms): 29 to 380 s each on 16 vCPUs (AMD EPYC, Intel Xeon).", "PBEsol single point of a clean slab, with the search for lower states, in the DFT code (80 atoms): 315 s on 16 vCPUs (Intel Xeon).", "PBEsol states of a free atom in the DFT code (1 atoms): 13 s on 8 vCPUs (AMD EPYC).", "PBEsol points that settle a minimum, and its search for lower states, in the DFT code (81 atoms): 30 s on one H100.", "PBEsol points that settle a saddle, and its search for lower states, in the DFT code (81 atoms): 35 s on one H100.", "RPBE relaxation of a bulk metal in the DFT code (1 atoms): 7 s on 8 vCPUs (AMD EPYC).", "RPBE relaxation of a clean slab, 2 runs (80 atoms): 28 to 1,158 s each on 16 vCPUs (AMD EPYC, Intel Xeon).", "RPBE single point of a clean slab, with the search for lower states, in the DFT code (80 atoms): 595 s on 16 vCPUs (Intel Xeon).", "RPBE states of a free atom in the DFT code (1 atoms): 14 s on 8 vCPUs (AMD EPYC).", "RPBE points that settle a minimum, and its search for lower states, in the DFT code (81 atoms): 57 s on one H100.", "RPBE points that settle a saddle, and its search for lower states, in the DFT code (81 atoms): 37 s on one H100."]}